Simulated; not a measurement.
{"formula": "La2PtO4", "space_group": "Cmce", "property": "Seebeck coefficient against doping and temperature", "of": {"carriers": "electrons"}, "method": {"name": "Boltzmann equation at a constant relaxation time, on r²SCAN's bands with spin–orbit coupling", "program": "The DFT code and BoltzTraP2 26.3.1", "known_error": "In our tests on 18 doped crystals with gaps under 1 eV in r²SCAN, it missed 76 measured coefficients by 24 μV/K in the median, and nine in ten by under 100."}, "notes": ["BoltzTraP2 interpolated the bands from 312 k-points that symmetry leaves distinct, and misses further points near the edges by about 1 meV.", "Each mass is that of one parabolic band with as many electrons and the same conductivity or Seebeck coefficient. Those are of the electrons alone, and count the undoped crystal's own among them.", "While one sign of carrier conducts, the coefficient depends on how the relaxation time changes with energy, and not on its length. The second set of values has scattering in proportion to the density of states, which in doped crystals missed measurements by more, nearly always falling short, and sometimes had the wrong sign.", "The highest power factor is sought among the dopings of 10¹⁷ to 10²¹ per cm³ that give the coefficient the carriers' own sign, and leave the Fermi level within 0.5 eV of the gap.", "Doping only moves the Fermi level in the static crystal's bands, which is crude at 10²¹ per cm³. Phonon drag and polarons are left out, and whether the crystal can be so doped or so heated isn't calculated.", "The remaining notes are on the crystal's structure and ground state.", "With spin–orbit coupling a gap in r²SCAN is usually too narrow, so it needn't be nearer the real one than the gap without."], "caution": "Some of these results are doubtful; see the notes after them.", "values": {"net_doping_per_cm3": [1e+18, 1e+19, 1e+20, 1e+21], "seebeck_coefficient_microvolt_per_K": {"300 K": [-666, -467, -267, -62], "600 K": [-524, -509, -312, -103], "900 K": [-154, -307, -332, -130]}, "seebeck_coefficient_with_scattering_by_density_of_states_microvolt_per_K": {"300 K": [-687, -488, -288, -72], "600 K": [-660, -528, -329, -110], "900 K": [-418, -453, -345, -131]}, "seebeck_coefficient_by_axis_microvolt_per_K": {"a": {"300 K": [-558, -359, -160, -39], "600 K": [599, -330, -233, -102], "900 K": [535, 498, -159, -201]}, "b": {"300 K": [-666, -468, -267, -62], "600 K": [-526, -509, -312, -103], "900 K": [-157, -310, -332, -130]}, "c": {"300 K": [-666, -467, -267, -62], "600 K": [-525, -509, -312, -103], "900 K": [-154, -308, -332, -130]}}, "conductivity_over_relaxation_time_1e18_per_ohm_m_s": {"300 K": [0.014, 0.14, 1.4, 19], "600 K": [0.023, 0.16, 1.7, 20], "900 K": [0.26, 0.34, 1.9, 21]}, "conductivity_over_relaxation_time_by_axis_1e18_per_ohm_m_s": {"a": {"300 K": [2.7e-05, 0.00026, 0.0022, 0.0073], "600 K": [0.00011, 0.00016, 0.0013, 0.0084], "900 K": [0.0023, 0.0016, 0.0014, 0.011]}, "b": {"300 K": [0.02, 0.2, 2.1, 29], "600 K": [0.034, 0.25, 2.5, 30], "900 K": [0.39, 0.5, 2.8, 31]}, "c": {"300 K": [0.02, 0.2, 2.1, 29], "600 K": [0.034, 0.25, 2.5, 30], "900 K": [0.4, 0.5, 2.8, 31]}}, "undoped_seebeck_coefficient_microvolt_per_K": {"600 K": -158, "900 K": -130}, "undoped_seebeck_coefficient_with_scattering_by_density_of_states_microvolt_per_K": {"600 K": -555, "900 K": -410}, "undoped_seebeck_coefficient_by_axis_microvolt_per_K": {"a": {"600 K": 724, "900 K": 536}, "b": {"600 K": -164, "900 K": -134}, "c": {"600 K": -160, "900 K": -130}}, "undoped_conductivity_over_relaxation_time_1e18_per_ohm_m_s": {"600 K": 0.014, "900 K": 0.26}, "undoped_conductivity_over_relaxation_time_by_axis_1e18_per_ohm_m_s": {"a": {"600 K": 0.0002, "900 K": 0.0024}, "b": {"600 K": 0.021, "900 K": 0.39}, "c": {"600 K": 0.021, "900 K": 0.39}}, "undoped_carriers_of_each_sign_per_cm3": {"600 K": 5.5e+17, "900 K": 9.4e+18}, "fermi_level_above_the_conduction_band_bottom_eV": {"300 K": [-0.14, -0.08, -0.02, 0.12], "600 K": [-0.31, -0.2, -0.07, 0.12], "900 K": [-0.33, -0.29, -0.14, 0.11]}, "conductivity_mass_in_electron_masses": {"300 K": [2.1, 2.1, 2.0, 1.5], "600 K": [1.7, 1.7, 1.7, 1.4], "900 K": [1.6, 1.6, 1.5, 1.4]}, "seebeck_mass_in_electron_masses": {"300 K": [3.8, 3.8, 3.6, 2.1], "600 K": [2.7, 2.7, 2.6, 1.9], "900 K": [2.2, 2.2, 2.1, 1.7]}, "highest_power_factor_over_relaxation_time_1e10_W_per_m_K2_s": {"300 K": 13, "600 K": 25, "900 K": 37}, "doping_at_that_power_factor_per_cm3": {"300 K": 3e+20, "600 K": 5e+20, "900 K": 7e+20}, "seebeck_coefficient_at_that_power_factor_microvolt_per_K": {"300 K": -164, "600 K": -167, "900 K": -169}, "gap_of_these_bands_eV": 0.73}, "structure": {"cell": {"a": 13.118, "b": 5.709, "c": 5.706}, "sites": [["La", "8d", 0.3454, 0, 0], ["Pt", "4a", 0, 0, 0], ["O", "8e", 0.25, 0.2427, 0.25], ["O", "8f", 0, 0.1941, 0.6941]], "relaxed_in": "r²SCAN", "starting_structure": "a calculated one from the Alexandria database"}, "ground_state": {"method": "r²SCAN", "program": "dft", "energy_above_hull_meV_per_atom": 36, "magnetic_order": "none"}, "notes_on_the_results": {"notes": ["The undoped crystal's own electrons and holes change the coefficient by 10 μV/K or more up to 10¹⁸ per cm³ at 600 K and up to 10¹⁹ at 900 K, and the second set's often at heavier doping and lower temperature too. Those values hang on the gap, and on giving electrons and holes the same relaxation time. r²SCAN usually makes a gap too narrow. HSE06 gives these bands a gap of 1.76 eV.", "The bands have a gap of 0.73 eV, against a gap of 0.86 eV without spin–orbit coupling. r²SCAN puts empty f bands too low and filled ones too high, so these results would be unreliable if the narrow f bands of La lay near a band edge, which this calculation doesn't tell.", "Within 0.3 eV of their bottom, the conduction bands have minima at the zone-boundary point k = (1, 0, 0) (one valley). Here k is in the reciprocal axes of the conventional cell. Valleys with a barrier of under 15 meV between them count as one.", "The undoped values hang on the gap, and the coefficient above all on the assumption that electrons and holes have the same relaxation time. At 300 K the gap is too wide for the sums to give them.", "The values without an axis are for grains of all orientations side by side. It can conduct under 5% as well along a as it does at best, so the coefficient there is of little use, and a few carriers of the other sign can set it.", "The remaining notes are on the crystal's structure and ground state.", "Learned potentials relaxed some other structures of this formula and put them higher, and DFT didn't calculate them, so one may still be lower.", "In our tests on compounds of Rh, Ir, Pd, Pt or Au with oxygen or a halogen, so narrow a gap in r²SCAN was typically 45 to 65% narrower than HSE06's, which may itself be too wide."]}, "run_times": {"this_property": ["r²SCAN+SOC single point with band energies, 3 runs (14 atoms, 96 k-points): from 14 s (bands at 42 k-points) to 59 s (bands at 168 k-points) on 16 vCPUs (AMD EPYC), summing to 1.8 min.", "BoltzTraP2, band interpolation and Boltzmann transport (14 atoms, 7 bands, 312 irreducible k-points): 4 s on 4 vCPUs (Intel Xeon).", "BoltzTraP2, band interpolation and search for valleys (14 atoms, 7 bands, 312 irreducible k-points): 2 s on 4 vCPUs (Intel Xeon).", "Together these used 29 vCPU-minutes."]}}